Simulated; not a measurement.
{"formula": "Sr2YZn4Si4", "space_group": "Immm", "property": "optical response and colour of a metal", "method": {"name": "r²SCAN", "program": "dft", "known_error": "In our tests on 21 metals, its reflectance near 633 nm missed the measured one by 4 percentage points in the median, but by 19 to 28 in copper, TiN and AuAl₂, and in an earlier test by 38 in VN."}, "notes": ["The spectrum is that of independent particles, without local fields or spin–orbit coupling. The free electrons' damping isn't calculated, but taken as 0.1 eV. The transitions between bands are smeared by 0.1 eV, and their lifetimes, which would smooth peaks and dips, are left out.", "A reflectance is a flat surface's at normal incidence, and the colour is that of its mirror reflection in daylight. They and ε are means over polarisations. The film is free-standing and has that mean ε, and the sunlight is AM1.5G. The sphere is far smaller than the wavelength, and a value for a range is a mean over photon energy. The dip is the lowest clear local minimum from 390 to 750 nm, and its place is only rough.", "The lowest plasmon is taken as the first energy at which ε₁ rises through zero with an ε₂ under 2, or under 5 if that zero is sharp. The strongest peak of energy loss can lie far higher. Over 8 eV ε₁ often grazes zero, so the plasmon can be many eV wide, and another zero could have counted. Its energy hasn't been tested against measurement."], "structure": {"cell": {"a": 4.191, "b": 4.256, "c": 24.929}, "sites": [["Sr", "4i", 0, 0, 0.1465], ["Y", "2b", 0, 0.5, 0.5], ["Zn", "4i", 0, 0, 0.4063], ["Zn", "4j", 0.5, 0, 0.2502], ["Si", "4i", 0, 0, 0.3073], ["Si", "4j", 0.5, 0, 0.4536]], "relaxed_in": "r²SCAN", "starting_structure": "a calculated one from the Open Quantum Materials Database"}, "values": {"unscreened_plasma_energy_of_free_electrons_eV": 3.49, "least_unscreened_plasma_energy_over_polarisations_eV": 1.91, "polarisation_of_plasmon_and_onset": "along a", "lowest_plasmon_eV": 13.8, "interband_onset_eV": null, "reflectance_percent": {"450 nm": 48, "550 nm": 44, "633 nm": 42, "650 nm": 41}, "permittivity_at_633_nm": {"ε1": 11, "ε2": 14}, "dip_in_reflectance": {"wavelength_nm": 740, "reflectance_percent": 36}, "interband_ε2": {"0.5 eV": 16, "0.75 eV": 12, "1 eV": 14, "1.25 eV": 15, "1.5 eV": 12, "2 eV": 14, "3 eV": 18, "5 eV": 8.3}, "colour_CIELAB": {"L*": 72, "a*": 0, "b*": -4, "C*": 4}, "sunlight_absorbed_by_an_opaque_piece_percent": 53, "daylight_through_a_10_nm_film_percent": 28, "width_of_hyperbolic_range_eV": 0.46, "absorption_of_a_small_sphere_in_water_um2_per_um3": {"400 to 700 nm": 11, "700 to 1350 nm": 7.7}, "mean_interband_ε2_from_800_to_2500_nm": 14}, "ground_state": {"method": "r²SCAN", "program": "dft", "energy_above_hull_meV_per_atom": 20, "magnetic_order": "none"}, "notes_on_the_results": {"notes": ["The free electrons' plasma energy is 3.49 eV (4.1 along a, 4.0 along b and 1.9 along c). The plasmon is given for light polarised along a, where the crystal conducts best. That polarisation's ε₁ first rises through zero at 1.18 eV, but with an ε₂ of 8.8 that is too damped to count as a plasmon. The lowest zero that is sharp, or has little loss, is the plasmon at 13.80 eV.", "Up to 8 eV, the mean ε₂ of the transitions between bands has a local peak of 19 at 2.9 eV. For light polarised along a, the ε₂ of the transitions between bands is already over 1 at 0.3 eV, the lowest energy that is looked at, so no onset is given. A clear window, in which it stays under 1 just above the plasmon, is looked for only where the plasmon lies under 5 eV.", "At 633 nm, depending on the polarisation, it reflects 39% along a, 41% along b and 47% along c, a contrast of 8 points.", "Between 0.5 and 5 eV, a small sphere of it in water absorbs with its most prominent peak at 1.56 eV, where its cross-section for each volume is 8.5 μm² per μm³ and ε is 3.8 + 15i for the polarisation that absorbs most. By 5 eV that cross-section has risen further, to 63. The sphere's plasmon needs ε₁ near −3.5 and a small ε₂.", "From 0.40 eV to 0.86 eV the crystal is hyperbolic: ε₁ is negative for one polarisation and positive for another, and in both larger in size than ε₂. The loss matters least at 0.72 eV, where ε is −25 + 18i along a, −18 + 9.0i along b and 26 + 20i along c. Its lower end is set by the positive ε₁, and just beyond it ε is 16 + 17i along c. Its upper end is set by the positive ε₁, and just beyond it ε is 27 + 27i along c."]}, "run_times": {"this_property": ["r²SCAN single point with independent-particle optics (11 atoms, 288 k-points, 128 bands, k·p interpolation between the k-points): 2.6 min on 4 vCPUs (AMD EPYC)."]}}